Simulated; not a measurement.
{"formula": "Sc5Ir2Au2", "space_group": "Cmce", "property": "relaxed structure and formation energy", "method": {"name": "r²SCAN", "program": "our DFT code", "known_error": "On alloys and other crystals with few anions or none in our tests, it missed measured formation enthalpies by 0.05 eV per atom and volumes by 1.5% on average. Its competing phases and elements may have used any of our builds. Put on one zero, their energies agreed within 0.13 meV per atom in nine of ten, but about one magnetic run in fifty ended in another state."}, "notes": ["A learned potential took the relaxation's first steps, and DFT finished it. No distortion of lower symmetry was looked for, except any that an order of spins or orbitals brings, so the crystal may be unstable against one.", "The values with spin–orbit coupling rest on a further run, with no atom moved. All the others leave it out. In our tests on six compounds, our DFT code and VASP differed by 0.01 eV per atom on average in the coupling's effect on the formation energy.", "The hull is built from a list of measured and predicted phases of these elements, in the same method. Most of those were relaxed by a learned potential and then loosely by DFT, which in a few left the potential's cell as it was.", "In our tests the cohesive energies of 22 transition metals missed by 0.4 eV per atom on average, and a compound carries its elements' errors in proportion.", "The states at the Fermi level are averaged over about 0.1 eV.", "A label such as Sc1 counts that element's sites, in the structure's order.", "The formation energy is relative to hcp Sc (ferromagnetic in r²SCAN, unlike the real metal; the moments lower that metal by about 40 meV per Sc atom), fcc Ir and fcc Au.", "Our list of phases has no other structure of this formula, so none was compared."], "structure": {"cell": {"a": 14.685, "b": 6.872, "c": 7.066}, "sites": [["Sc", "4a", 0, 0, 0], ["Sc", "16g", 0.1305, 0.176, 0.3246], ["Ir", "8f", 0, 0.1309, 0.6351], ["Au", "8d", 0.2122, 0, 0]], "relaxed_in": "r²SCAN", "before_relaxation": {"source": "a calculated one from the Alexandria database", "space_group": "Cmce", "cell": {"a": 14.751, "b": 6.934, "c": 7.097}, "sites": [["Sc", "4a", 0, 0, 0], ["Sc", "16g", 0.1292, 0.1741, 0.3266], ["Ir", "8f", 0, 0.133, 0.6358], ["Au", "8d", 0.2119, 0, 0]]}}, "values": {"formation_energy_eV_per_atom": -0.862, "energy_above_hull_meV_per_atom": 68, "cohesive_energy_eV_per_atom": 5.44, "band_gap_eV": 0.0, "states_at_fermi_level_per_eV_per_atom": 0.67, "unenhanced_sommerfeld_coefficient_mJ_per_K2_per_mol_of_atoms": 1.59, "density_g_per_cm3": 9.34, "volume_Å3_per_atom": 19.81, "magnetic_order": "none", "formation_energy_with_spin_orbit_eV_per_atom": -0.873, "band_gap_with_spin_orbit_eV": 0.0, "states_at_fermi_level_with_spin_orbit_per_eV_per_atom": 0.66, "dimensions_of_bonding": 3, "is_polar": false, "nearest_neighbours_Å": {"Ir–Ir": 2.62, "Sc–Ir": 2.69, "Sc–Au": 2.82}, "neighbours": {"Sc1": "4 Ir (2 at 2.71 and 2 at 2.73 Å), 2 Au at 3.12 Å and 8 Sc (4 at 3.19 and 4 at 3.22 Å)", "Sc2": "3 Ir (1 at 2.69, 1 at 2.86 and 1 at 2.93 Å), 3 Au (1 at 2.82, 1 at 2.86 and 1 at 2.89 Å) and 8 Sc at 3.19 to 3.68 Å", "Ir": "1 Ir at 2.62 Å and 8 Sc at 2.69 to 2.93 Å", "Au": "7 Sc at 2.82 to 3.12 Å"}, "shortest_distances_of_other_pairs_Å": {"Au–Au": 3.61}, "lowest_mixture_of_other_formulas": [{"formula": "Sc5Ir4Au", "space_group": "P4/mmm", "share_of_atoms": 0.556, "formation_energy_eV_per_atom": -1.073, "structure_is_from": "Alexandria"}, {"formula": "Sc2Au", "space_group": "Pnma", "share_of_atoms": 0.333, "formation_energy_eV_per_atom": -0.715, "structure_is_from": "the Materials Project"}, {"formula": "ScAu", "space_group": "Cmcm", "share_of_atoms": 0.111, "formation_energy_eV_per_atom": -0.86, "structure_is_by_analogy": true}], "energy_above_that_mixture_meV_per_atom": 68}, "notes_on_the_results": {"notes": ["The ScAu in the mixture lies 5 meV per atom below a measured form, which is in space group Pm-3m (COD 1510291).", "No lower state came from starting with parallel or opposed spins."]}, "run_times": {"relaxation_and_ground_state": ["The learned potential PET-MAD, first guess at the structure, which DFT may not use (18 atoms): 14 s on 4 vCPUs (AMD EPYC).", "Our DFT code, r²SCAN single point, 2 runs (18 atoms): 20 s (90 k-points, light settings) and 49 s (36 k-points, spin-polarised) on 4 vCPUs (Intel Xeon).", "Our DFT code, r²SCAN single point, 10 runs (18 atoms): from 6 s to 52 s (both of those: 90 k-points, spin-polarised, light settings) on 16 vCPUs, summing to 4.0 min.", "Our DFT code, r²SCAN relaxation (18 atoms, 120 k-points, 5 steps): 27 s on 16 vCPUs (Intel Xeon).", "Our DFT code, r²SCAN single point with band energies (18 atoms, 144 k-points, bands at 127 k-points): 43 s on 16 vCPUs (Intel Xeon).", "Our DFT code, r²SCAN single point with density of states (18 atoms, 48 k-points, 384-point k-mesh for the density of states): 24 s on 16 vCPUs (Intel Xeon).", "Our DFT code, r²SCAN+SOC single point with density of states (18 atoms, 48 k-points, 384-point k-mesh for the density of states): 74 s on 16 vCPUs (Intel Xeon).", "Together these used 1.9 vCPU-hours."]}}